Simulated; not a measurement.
{"formula": "BeNiGe2O6", "space_group": "C2/c", "property": "Bader charges", "method": {"name": "r²SCAN+U (U = 2.4 eV on Ni), with Bader's analysis of the density", "program": "our DFT code", "known_error": "In our tests on over 100 crystals, our DFT code's and VASP's mean charges of an element differed by 0.01 e in the median, and by about 0.3 e at most, in perchlorates, where our DFT code's match a calculation with all the electrons."}, "notes": ["Sites are numbered by element in the order of the structure's list, and are given only where an element's atoms differ by 0.05 e or more.", "A Bader charge is not an oxidation state: in a salt it's usually smaller, and in an alloy it also counts how the atoms share the space.", "Our own script averages the atoms' charges, and gives any maximum of the density on a bond between two like atoms of a non-metal or metalloid to those atoms.", "The remaining notes are on the crystal's structure and ground state.", "In our tests on oxides of divalent Mn or Ni, the gap in r²SCAN with a U was mostly too narrow, by up to 1.8 eV.", "r²SCAN+U can choose the wrong magnetic order, or give one to a crystal that really has none."], "caution": "The crystal's structure or ground state is in some doubt; see the notes after the results.", "values": {"mean_charges_e": {"Be": 1.77, "Ni": 1.37, "Ge": 2.51, "O": -1.36}, "charges_of_unlike_sites_e": {"O1": -1.4, "O2": -1.39, "O3": -1.3}, "mean_basin_volumes_Å3": {"Be": 1.5, "Ni": 9.5, "Ge": 7.5, "O": 13.7}}, "structure": {"cell": {"a": 9.569, "b": 9.308, "c": 5.211, "beta": 111.2}, "sites": [["Be", "4e", 0, 0.1906, 0.25], ["Ni", "4e", 0, 0.8988, 0.25], ["Ge", "8f", 0.1873, 0.4075, 0.699], ["O", "8f", 0.1025, 0.2477, 0.5587], ["O", "8f", 0.1138, 0.0845, 0.1616], ["O", "8f", 0.1357, 0.4423, 0.9831]], "relaxed_in": "r²SCAN+U (U = 2.4 eV on Ni)", "starting_structure": "a calculated one from the Alexandria database"}, "ground_state": {"method": "r²SCAN+U", "program": "our DFT code", "energy_above_hull_meV_per_atom": 66, "magnetic_order": "antiferromagnetic", "kind_of_order_is_decided_in_this_method": false}, "notes_on_the_results": {"notes": ["The remaining notes are on the crystal's structure and ground state.", "The magnetic order is undecided, since the lowest states are too close to rank with confidence.", "The gap depends on the order: in r²SCAN+U and on the same k-points, another state, with a net moment of 2.0 μB per formula unit, has a gap that is 0.08 eV narrower."]}, "run_times": {"this_property": ["Our DFT code, r²SCAN+U single point with Bader charges (40 atoms, 80 k-points, spin-polarised): 53 s on 16 vCPUs (AMD EPYC)."]}}